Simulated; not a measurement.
{"title": "Diffusion of Zr through RuAl, by Ru vacancies", "series": ["Guests in RuAl, on the Ru site", "Zr in intermetallic compounds, on a host atom's site"], "method": "Plane-wave PAW DFT in our DFT code, in a neutral periodic cell of the ideal crystal, of fixed size, at 0 K, with no zero-point energy or spin–orbit coupling. The learned potential PET-MAD-S 1.6 proposed starting structures, and gives none of the values. r²SCAN relaxed them with quicker settings: a 2×2×2 k-mesh, a smearing of 0.2 eV, coarser grids, larger cores for a host's late metals, and plane waves that fade out around 390 eV. r²SCAN's energies are single points at those structures, on a 5×5×5 mesh (interpolated from a coarser one) with that cutoff at 450 eV and a search for lower electronic and magnetic states, and are extrapolated from a smearing of 0.1 eV to none. PBEsol, RPBE and optB86b-vdW gave single points on the coarse mesh, with spin only where r²SCAN has moments and with those structures stretched to each one's own lattice, and take r²SCAN's correction for the mesh. As a second code, VASP repeated r²SCAN's single points on the coarse mesh, at 600 eV and with its own PAW datasets, and takes the same correction. It's left out where its run seems to have lost the guest's moment, or didn't converge.", "search": "The potential found 8 forms and tried 51 paths between them. r²SCAN then made 8 relaxations, screened the saddles that could matter by single points, and made 5 climbing-image elastic bands, from bent starts. No saddle's vibrations were calculated. The search allows one vacancy, within 5.4 Å of the guest, and at most one host atom on a wrong site, so it leaves out clusters of vacancies. This is diffusion through the perfect lattice, while in a real film grain boundaries are often much faster.", "definitions": "The migration barrier is the highest saddle of the lowest path found on which the guest can travel without end, over the defect's lowest form. The pair has to travel as a whole, so the vacancy must also get round the guest, or leave it and come back. A binding energy is positive where the two attract. The activation energies are the highest saddle over the lone guest on its site, with and without the cost of making the vacancy, and hold at low temperature while few guests are paired. But where a vacancy costs less than the binding energy, most guests on these sites are paired in equilibrium, so the one with equilibrium vacancies counts from the pair, and equals the migration barrier. Clusters aren't allowed for. A guest that prefers another sort of site has to pay that difference too. A removed host atom goes to a reservoir at either of two limits. Each is where the host meets that pure element (hexagonal close-packed Ru; face-centred cubic Al) or, if that comes first, where the other element's vacancies cost nothing. Each method has its own limits, which are named as in r²SCAN. These are outer bounds, which ignore antisites, the host's other compounds and any that the guest would form. A relaxation volume is by how much the defect would swell a free crystal, and directions are on the conventional cell's three axes.", "known_errors": "Against measurements, the main method's activation energies with equilibrium vacancies, taken at a pure element's chemical potential or midway between the two and not at these records' narrower limits, were 51% off on average (2.25 eV, and at worst 101% too high, for Mo in MoSi₂) for 10 cases in TiC, ZrC, NbC, NiAl, MoSi₂, TiSi₂, CoSi₂ and TiN, and 9 were too high. That misses our mark for the values. The other functionals erred alike. The cell's size and the search's limits explain a part. The rest, which wasn't tested, is probably that real samples are off stoichiometry, and diffuse by clusters of defects or along boundaries. So diffusion in a real film may be many decades faster. The barrier wasn't checked apart from the other terms. In tests, a final mesh 1.6 times as dense moved 9 barriers by 0.01 eV on average (0.4% of their size, and 0.03 eV at most), and 21 vacancies' formation energies by 0.03 eV on average (1.4% of their size, and 0.13 eV at most). Cells of twice the size moved 14 barriers by 0.09 eV on average (3.0% of their size, and 0.39 eV at most), and 12 vacancies' formation energies by 0.07 eV on average (2.3% of their size, and 0.29 eV at most). VASP in our DFT code's place moved 7 barriers by 0.01 eV on average (0.3% of their size, and 0.02 eV at most), and 4 vacancies' formation energies by 0.01 eV on average (0.3% of their size, and 0.02 eV at most). The search can miss a lower path or form. Of 53 routes that a test searched again, twice as hard and with other potentials, 4 ended with a saddle or a resting form over 0.1 eV lower, and 2 with one that much higher, by up to 23% of the barrier. Binding energies are less sure in proportion. The denser mesh moved 7 of them by 0.03 eV on average (9% of their size, and 0.06 eV at most), and the larger cells moved 10 by 0.04 eV (10%, and 0.14 eV at most).", "doubts": ["Some of these results are doubtful; see the notes after them."], "host": {"name": "RuAl", "structure": "CsCl type", "space_group": "Pm-3m (221)", "r²SCAN lattice constants, Å": [2.983, 2.983, 2.983], "r²SCAN bulk modulus, GPa": 220, "supercell": "108 sites, at least 12.66 Å from their images", "formation energy, eV per atom": {"r²SCAN": -0.71, "PBEsol": -0.63, "RPBE": -0.63, "optB86b-vdW": -0.63, "r²SCAN in VASP": -0.72}, "r²SCAN mean Bader charges, e": {"Ru": -2.12, "Al": 2.12}, "r²SCAN chemical potentials, in eV from the pure elements'": {"Ru-rich": {"Ru": 0.0, "Al": -1.42}, "Al-rich": {"Ru": -1.42, "Al": 0.0}}}, "values": {"migration barrier, eV": {"PBEsol": 2.64, "RPBE": 2.36, "optB86b-vdW": 2.47, "r²SCAN in VASP": 2.54}, "vacancy's formation energy, eV": {"against pure Ru": {"r²SCAN": 1.78, "PBEsol": 1.76, "RPBE": 1.62, "optB86b-vdW": 1.69, "r²SCAN in VASP": 1.8}, "Ru-rich": {"r²SCAN": 1.78, "PBEsol": 1.76, "RPBE": 1.62, "optB86b-vdW": 1.69, "r²SCAN in VASP": 1.8}, "Al-rich": {"r²SCAN": 0.35, "PBEsol": 0.51, "RPBE": 0.35, "optB86b-vdW": 0.44, "r²SCAN in VASP": 0.37}}, "activation energy with equilibrium vacancies, eV": {"Ru-rich": {"PBEsol": 3.97, "RPBE": 3.61, "optB86b-vdW": 3.78, "r²SCAN in VASP": 3.89}, "Al-rich": {"PBEsol": 2.72, "RPBE": 2.36, "optB86b-vdW": 2.52, "r²SCAN in VASP": 2.54}}, "r²SCAN binding energy of a pair 5.17 Å apart, partly with the quicker settings, eV": -0.04, "the path's highest hop that moves the guest": {"in which": "an atom of Al moves 2.6 Å and the guest moves 2.44 Å", "its top over the lowest pair, eV": {"r²SCAN": 1.72, "PBEsol": 1.61, "RPBE": 1.51, "optB86b-vdW": 1.55, "r²SCAN in VASP": 1.72}}, "directions": "That barrier is for travel in all three dimensions."}, "rates": {"about": "Each is log₁₀ of a rate in s⁻¹, as ν exp(−E/kT) with that functional's energy. ν is 3.3 THz, the frequency in a sine-shaped well of the limiting hop's r²SCAN height, length and mass. That leaves out the entropy and the number of equivalent hops, which can add two or more decades, and an error of 0.1 eV is 0.75 decades at 400 °C.", "one pair's passages over the highest saddle": {"100 °C": {"r²SCAN": -22.1, "PBEsol": -23.2, "RPBE": -19.4, "optB86b-vdW": -20.8}, "400 °C": {"r²SCAN": -6.7, "PBEsol": -7.3, "RPBE": -5.2, "optB86b-vdW": -5.9}, "800 °C": {"r²SCAN": 0.5, "PBEsol": 0.1, "RPBE": 1.4, "optB86b-vdW": 0.9}}}, "the lowest form, in r²SCAN": {"form": "The guest is on a site of Al, 0.12 Å from its centre. Empty or shared site: Ru (2.5 Å from the guest). An atom of Al (2.8 Å from the guest) stands on a site of Ru.", "guest's nearest atoms' distances, Å": {"Ru": [2.6, 2.6, 2.6, 2.66, 2.66, 2.69], "Al": [2.85, 2.95, 3.01, 3.01, 3.06, 3.06, 3.17]}, "guest's Bader charge, e": 1.48, "guest's Bader volume, Å³": 12.9, "guest's moment, μB": 0.0, "relaxation volume, Å³": 9.6, "atoms around the guest (x y z from it, Å)": "Ru 1.54 1.54 -1.43; Ru -1.52 1.55 -1.45; Ru 1.55 -1.52 -1.45; Ru -1.52 1.45 1.63; Ru 1.45 -1.52 1.63; Ru 1.52 1.52 1.61; Al -1.55 -1.55 1.82; Al 0.04 0.04 -2.95; Al 3.01 0.01 0.12; Al 0.01 3.01 0.12; Al -3.06 0.10 0.06; Al 0.10 -3.06 0.06; Al 0.09 0.09 3.17"}, "the highest saddle, in r²SCAN": {"on a hop in which": "an atom of Ru moves 2.96 Å", "that atom's nearest atoms' distances, Å": {"Al": [2.38, 2.38, 2.39, 2.39]}, "guest's nearest atoms' distances, Å": {"Al": [2.78, 2.78, 2.79, 2.79, 2.8, 2.8, 2.81, 2.81], "Ru": [2.81, 2.83, 2.85, 2.9, 2.91, 3.32]}, "guest's Bader charge, e": 1.3, "guest's Bader volume, Å³": 13.6, "guest's moment, μB": 0.0, "relaxation volume, Å³": 13.3, "atoms around the guest (x y z from it, Å)": "Al 1.60 -1.78 1.41; Al 1.61 1.77 1.41; Al 1.61 1.62 -1.60; Al 1.61 -1.62 -1.60; Al -1.63 1.60 -1.62; Al -1.63 -1.61 -1.62; Al -1.61 1.64 1.61; Al -1.61 -1.64 1.61; Ru -2.81 0.00 0.03; Ru 0.00 0.00 -2.83; Ru 2.85 0.00 0.03; Ru -0.04 2.90 -0.03; Ru -0.04 -2.91 -0.03; Ru 1.46 -0.01 2.98"}, "path": {"about": "Energies here are r²SCAN's with the quicker settings, over form A, which is the lowest with the final ones. These hops can be repeated without end, and each round advances the guest by 2.98 Å along [1 0 0] on average.", "forms": {"A": {"energy, eV": 0.0, "form": "The guest is on a site of Al, 0.12 Å from its centre. Empty or shared site: Ru (2.5 Å from the guest). An atom of Al (2.8 Å from the guest) stands on a site of Ru."}, "B": {"energy, eV": -0.01, "form": "The guest is on a site of Al, 0.16 Å from its centre. Empty or shared site: Ru (2.4 Å from the guest). An atom of Al (2.8 Å from the guest) stands on a site of Ru."}, "C": {"energy, eV": 0.49, "form": "The guest is on a site of Ru, 0.01 Å from its centre. Empty site: Ru (4.2 Å from the guest)."}, "D": {"energy, eV": 0.51, "form": "The guest is on a site of Ru, 0.08 Å from its centre. Empty site: Ru (3.1 Å from the guest)."}}, "hops": [{"from": "B", "to": "C", "in which": "an atom of Al moves 2.6 Å and the guest moves 2.44 Å", "top, eV": 1.76}, {"from": "C", "to": "D", "in which": "an atom of Ru moves 2.96 Å", "top, eV": 2.48}, {"from": "D", "to": "C", "in which": "an atom of Ru moves 2.96 Å", "top, eV": 2.48}, {"from": "C", "to": "B", "in which": "an atom of Al moves 2.6 Å and the guest moves 2.44 Å", "top, eV": 1.76}, {"from": "B", "to": "B", "in which": "an atom of Al moves 2.6 Å and an atom of Al moves 2.6 Å", "top, eV": 1.96}]}, "notes_on_the_results": {"doubts": ["A host atom's hop limits the path, and atoms can take wrong sites well under its top. Cycles with two host atoms on wrong sites weren't tried, so the barrier is an upper bound.", "The host's atoms are arranged otherwise in the lowest pair than round the lone vacancy. The other methods take r²SCAN's choice for each, which may itself make their binding energies differ."]}, "run_times": ["r²SCAN relaxation of the perfect supercell, in our DFT code (108 atoms): 33 s on 16 vCPUs (AMD EPYC).", "r²SCAN single points at the full cutoff, on the fine mesh with a search for lower electronic states, and on the coarse mesh, in our DFT code, 6 runs (107 to 108 atoms): 848 to 7,295 s each on 16 vCPUs (AMD EPYC, Intel Xeon).", "single points in PBEsol, RPBE, optB86b-vdW, in our DFT code, 3 runs (107 to 108 atoms): 70 to 166 s each on 8 vCPUs (AMD EPYC).", "relaxations of a reference crystal or molecule in each functional, in our DFT code, 8 runs (1 to 2 atoms): 5 to 15 s each on 8 vCPUs (AMD EPYC).", "a search for forms and paths with the learned potential PET-MAD-S 1.6, which only proposes structures (107 atoms): 561 s on 8 vCPUs (AMD EPYC).", "a stretch of the search for the lowest path, which is many r²SCAN relaxations and elastic bands, in our DFT code (107 atoms): 818 s on 16 vCPUs (AMD EPYC).", "r²SCAN single points at the full cutoff, on the fine mesh with a search for lower electronic states, and on the coarse mesh, in our DFT code, 2 runs (107 atoms): 44 to 47 s each on one H100.", "single points in PBEsol, RPBE, optB86b-vdW, in our DFT code (107 atoms): 21 s on one H100.", "a search for single sites' forms with the learned potential PET-MAD-S 1.6, which only proposes structures, 2 runs (107 to 108 atoms): 87 to 161 s each on 4 vCPUs (AMD EPYC).", "r²SCAN relaxations of one site, in our DFT code, 2 runs (107 to 108 atoms): 70 to 140 s each on 8 vCPUs (AMD EPYC, Intel Xeon)."]}